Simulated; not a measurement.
{"formula": "NaAg2TaS4", "space_group": "I-42m", "property": "Bader charges", "method": {"name": "r²SCAN+rVV10, with Bader's analysis of the density", "program": "our DFT code", "known_error": "In our tests on over 100 crystals, our DFT code's and VASP's mean charges of an element differed by 0.01 e in the median, and by about 0.3 e at most, in perchlorates, where our DFT code's match a calculation with all the electrons."}, "notes": ["A Bader charge is not an oxidation state: in a salt it's usually smaller, and in an alloy it also counts how the atoms share the space.", "Our own script averages the atoms' charges, and gives any maximum of the density on a bond between two like atoms of a non-metal or metalloid to those atoms.", "The values leave out spin–orbit coupling.", "The remaining notes are on the crystal's structure and ground state.", "r²SCAN+rVV10 puts Cu's and Ag's filled d levels too high, so such a compound's gap is typically 0.6 to 1.1 eV too narrow, and can close."], "structure": {"cell": {"a": 6.095, "c": 10.4}, "sites": [["Na", "2a", 0, 0, 0], ["Ag", "4d", 0, 0.5, 0.25], ["Ta", "2b", 0, 0, 0.5], ["S", "8i", 0.2182, 0.2182, 0.3759]], "relaxed_in": "r²SCAN+rVV10", "starting_structure": "a calculated one from the Alexandria database"}, "values": {"mean_charges_e": {"Na": 0.87, "Ag": 0.46, "Ta": 2.09, "S": -0.97}, "mean_basin_volumes_Å3": {"Na": 10.3, "Ag": 22.5, "Ta": 14.8, "S": 30.8}}, "ground_state": {"method": "r²SCAN+rVV10", "program": "our DFT code", "energy_above_hull_meV_per_atom": 25, "magnetic_order": "none"}, "run_times": {"this_property": ["Our DFT code, r²SCAN+rVV10 single point with Bader charges (8 atoms, 200 k-points): 31 s on 4 vCPUs (Intel Xeon)."]}}